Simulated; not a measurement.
{"formula": "Gd6UO12", "space_group": "R-3", "property": "electric field gradients and quadrupole couplings", "method": {"name": "r²SCAN", "program": "dft", "known_error": "In our tests on 74 crystals, none a known magnet or with a U, 83 quadrupole couplings lay typically 10% from the measured ones, but small ones can be far off, and in four salts with nearly degenerate d orbitals Fe's Mössbauer splittings were mostly 1.6 to 3 times too large."}, "notes": ["The gradients are for atoms at rest. Vzz is the tensor's principal value of largest size. A coupling is the size of eQVzz/h, for the isotope's tabulated quadrupole moment Q (Stone, IAEA, INDC(NDS)-0833, 2021). A site's number counts its element's sites in the structure's order.", "Spin–orbit coupling is left out, which can move the gradients at and beside Gd and U. In our tests it moved some heavy elements' by next to nothing, and Bi's in Bi₂Se₃ by over half.", "The gradient at Gd is less sure than the known error says: in our tests on three metals, Gd's was 0.4 to 1.6 times the measured one.", "The gradients are those of the magnetic state, whose order, uneven filling of the orbitals or slight distortion can give a site a gradient or an asymmetry that the structure's symmetry forbids. Where it makes a site's atoms differ, the largest is given. An NQR line leaves out the hyperfine field of that order, which would split it.", "The remaining notes are on the crystal's structure and ground state.", "The gap in r²SCAN is typically 20 to 30% too narrow, by our tests.", "With spin–orbit coupling a gap in r²SCAN is usually too narrow, so it needn't be nearer the real one than the gap without.", "r²SCAN can choose the wrong magnetic order, or give one to a crystal that really has none."], "values": {"sites": {"Gd": {"Vzz_1e21_V_per_m2": -20.8, "asymmetry": 0.36, "isotope": "155Gd", "quadrupole_coupling_size_MHz": 639, "highest_NQR_line_MHz": 326}, "U": {"Vzz_1e21_V_per_m2": null}, "O1": {"Vzz_1e21_V_per_m2": 2.0, "asymmetry": 0.74, "Vzz_axis": "at 86° to its shortest bond (to Gd)", "isotope": "17O", "quadrupole_coupling_size_MHz": 1.24, "highest_NQR_line_MHz": 0.342}, "O2": {"Vzz_1e21_V_per_m2": -1.04, "asymmetry": 0.67, "Vzz_axis": "at 81° to its shortest bond (to U)", "isotope": "17O", "quadrupole_coupling_size_MHz": 0.644, "highest_NQR_line_MHz": 0.18}}}, "structure": {"cell": {"a": 10.075, "c": 9.522}, "sites": [["Gd", "18f", 0.0399, 0.2524, 0.6427], ["U", "3a", 0, 0, 0], ["O", "18f", 0.0321, 0.2217, 0.3991], ["O", "18f", 0.0378, 0.1947, 0.8889]], "relaxed_in": "r²SCAN", "starting_structure": "a guess, made by putting other elements into another crystal's structure, and relaxing or resizing it with learned potentials"}, "ground_state": {"method": "r²SCAN", "program": "dft", "energy_above_hull_meV_per_atom": 0, "magnetic_order": "antiferromagnetic"}, "notes_on_the_results": {"notes": ["In 10²¹ V/m², Vzz comes out as +60.2 (asymmetry 0.00) at U. That isn't given as a value, since the f shell may be partly filled, and this calculation can't be relied on for which of its orbitals are filled.", "By Löwdin's projections, O1's p orbital along the axis of Vzz holds 1.64 electrons, and the two across it 1.67 each on average; O2's p orbital along the axis of Vzz holds 1.64 electrons, and the two across it 1.60 each on average. These counts move charge from anions to cations, so they compare only between sites with like neighbours, and to about 0.03 electron. In our tests an imbalance of under 0.2 electron followed the gradient poorly."]}, "run_times": {"this_property": ["r²SCAN single point with electric field gradients (19 atoms, 160 k-points, spin-polarised): 68 s on 16 vCPUs (Intel Xeon).", "r²SCAN single point (19 atoms, 160 k-points, spin-polarised): 99 s on 16 vCPUs (Intel Xeon).", "Together these used 45 vCPU-minutes."]}}